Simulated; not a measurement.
{"material": "amorphous Ge₄₀Ti₂₇Ga₂₅Ta₈ oxide", "family": "optical oxide films and glasses", "design": {"base": "Ge", "second": "Ga", "second_percent": 25, "third": "Ta", "third_percent": 8, "fourth": "Ti", "fourth_percent": 27}, "nominal_atomic_percent": {"Ga": 8.58, "Ge": 13.72, "O": 65.69, "Ta": 2.74, "Ti": 9.26}, "method": "One cell of this glass, which learned potentials quenched from the melt and DFT then relaxed. One cell's values scatter about the glass's. Springs kept the hot anions from pairing. So fast a quench leaves more disorder than a real glass has, and the composition may really crystallise or unmix. VASP then calculated the cells in r²SCAN+rVV10 at one k-point, without spin. A cell counts as relaxed if no force is over 0.15 eV/Å. A learned potential proposes how the ions follow a strain or a field, and directions in which it slides are pinned. That can leave one cell's modulus a fifth too high. The moduli are Voigt's averages, an upper bound. Neighbours are counted within 1.32 times the cation's usual distance to its three nearest anions, and their means are over the cations. The mean bond length averages each kind of bond's median. The formation energy is from the elements' crystals and molecules, whose runs had their own cutoff and k-meshes, with no correction. The electrons' responses are plain r²SCAN's. The spectrum is of independent electrons on a finer mesh, with the empty bands raised by HSE06's shift. Tauc's line is fitted where α is 30,000 to 200,000 per cm, and no gap is given where it ends well below the cells' lowest transitions. The index is at 633 nm, from ε∞ in a finite field, with that spectrum's dispersion.", "check_against_measurements": {"summary": "Against measurements on dense films and bulk glasses of oxides and oxynitrides, this method's mean error, and its root-mean-square error in a change, were: density 1% low and 5% (45 cases); Young's modulus 18% low and 21% (29 cases); index 1% high and 3% (34 cases); dielectric constant κ 3% low and 37% (76 cases); Tauc gap 13% low and 23% (31 cases, and 1 with no value). Over amorphous materials of all sorts, they were 1% high and 2% for 50 bond lengths, and 1% high and 13% for 53 coordination numbers. No formation energy or thermal conductivity was compared.", "properties": {"density": {"bar": "met", "least_change_taken_as_resolved": "12%"}, "Young's modulus": {"bar": "missed, with an error in a change of 21% (23% among films), against a bar of 11% and 64% for predicting no change", "least_change_taken_as_resolved": "26%"}, "refractive index": {"bar": "missed, with an error in a change of 4.1% among films, against a bar of 3.5% and 19% for predicting no change", "least_change_taken_as_resolved": "7%"}, "dielectric constant κ": {"bar": "missed, with an error in a change of 37% (45% among films), against a bar of 15% and 90% for predicting no change", "least_change_taken_as_resolved": "57%"}, "Tauc gap": {"bar": "missed, with an error in a change of 23%, against a bar of 9% and 39% for predicting no change", "least_change_taken_as_resolved": "26%"}, "mean bond length": {"bar": "missed, with an error in a change of 2.7% among films, against a bar of 2% and 22% for predicting no change", "least_change_taken_as_resolved": "4%"}, "mean coordination number": {"bar": "missed, with an error in a change of 13% (15% among films), against a bar of 10% and 69% for predicting no change", "least_change_taken_as_resolved": "17%"}}}, "atoms_in_the_cell": {"Ga": 9, "Ge": 14, "O": 67, "Ta": 3, "Ti": 9}, "density_g_per_cm3": 4.475, "youngs_modulus_gpa": 61.289, "mean_coordination": 4.543, "mean_bond_length_angstrom": 1.845, "formation_energy_ev_per_atom": -2.302, "static_dielectric_constant": 12.196, "refractive_index": 1.909, "tauc_gap_ev": 4.601, "bulk_modulus_gpa": 46.28, "shear_modulus_gpa": 23.954, "electronic_dielectric_constant": 3.519, "hse06_gap_between_levels_at_gamma_ev": 4.6, "failures": [], "structure_from_the_learned_potential": {"cubic_cell_side_angstrom": 11.158, "positions_angstrom": {"Ga": [[10.656, 3.717, 0.297], [9.684, 7.848, 3.447], [10.204, 2.473, 5.682], [6.501, 7.827, 3.039], [5.524, 8.431, 5.639], [2.554, 3.73, 1.598], [4.109, 3.581, 4.583], [9.03, 7.016, 8.614], [8.412, 10.076, 1.922]], "Ge": [[4.927, 10.949, 3.895], [6.398, 2.291, 3.513], [8.153, 8.937, 10.429], [7.339, 3.627, 6.268], [3.409, 8.285, 1.683], [8.131, 6.66, 5.762], [10.913, 10.718, 6.022], [10.539, 1.424, 2.567], [10.92, 9.987, 8.953], [2.105, 5.279, 4.197], [3.479, 7.268, 7.678], [8.698, 0.757, 9.614], [5.027, 8.33, 10.197], [4.227, 2.285, 10.43]], "O": [[1.803, 6.818, 7.699], [9.611, 7.344, 5.17], [1.818, 3.973, 8.182], [6.469, 9.282, 9.919], [3.794, 8.479, 8.98], [8.428, 4.925, 5.824], [6.553, 0.618, 4.181], [3.892, 0.402, 5.111], [7.09, 6.5, 1.802], [9.204, 10.827, 5.652], [6.616, 7.081, 4.85], [3.904, 8.072, 6.222], [6.697, 10.508, 1.51], [4.78, 7.327, 2.246], [10.395, 5.994, 8.182], [8.09, 8.82, 3.311], [8.945, 4.509, 0.448], [4.257, 2.049, 8.604], [11.107, 8.5, 2.367], [0.874, 4.683, 1.114], [9.52, 8.861, 9.181], [1.515, 6.46, 3.115], [8.06, 7.047, 10.177], [8.379, 2.187, 6.176], [4.337, 0.185, 2.301], [10.977, 3.175, 9.772], [9.845, 10.938, 2.616], [10.767, 3.559, 7.037], [6.373, 3.917, 7.651], [10.245, 2.495, 3.896], [2.152, 7.501, 0.73], [8.563, 10.693, 10.851], [3.742, 5.373, 4.768], [6.342, 3.512, 4.811], [2.259, 3.646, 3.459], [5.321, 9.231, 3.935], [0.13, 9.607, 7.296], [0.193, 1.199, 6.448], [1.736, 1.159, 8.889], [4.545, 4.002, 9.925], [5.967, 1.262, 6.676], [3.845, 2.999, 6.326], [8.155, 2.302, 10.073], [8.69, 8.522, 0.879], [3.823, 5.03, 1.493], [10.362, 0.534, 9.052], [6.395, 4.271, 0.606], [0.595, 10.015, 4.685], [4.334, 5.777, 7.856], [3.899, 0.306, 10.464], [4.745, 2.644, 3.133], [6.599, 9.718, 6.316], [1.215, 9.77, 9.835], [4.346, 9.229, 0.448], [10.542, 6.67, 11.132], [7.608, 2.357, 2.293], [0.91, 5.284, 5.475], [7.761, 7.232, 7.35], [7.882, 0.105, 8.208], [10.081, 2.172, 1.083], [5.742, 1.729, 0.185], [2.565, 9.385, 2.713], [2.837, 2.476, 0.349], [9.842, 6.341, 2.354], [5.165, 6.688, 10.634], [1.011, 0.716, 2.528], [3.497, 10.802, 7.626]], "Ta": [[7.487, 0.153, 6.397], [0.728, 5.278, 7.337], [0.563, 6.682, 1.422]], "Ti": [[2.691, 10.843, 9.213], [4.566, 3.988, 8.106], [0.878, 10.09, 2.937], [7.559, 2.997, 0.553], [8.756, 6.351, 0.778], [0.597, 2.49, 8.384], [5.213, 11.121, 0.772], [5.333, 5.732, 1.002], [4.192, 1.174, 6.836]]}}, "structure_relaxed_by_dft": {"cubic_cell_side_angstrom": 11.104, "positions_angstrom": {"Ga": [[10.558, 3.711, 0.269], [9.679, 7.837, 3.443], [10.179, 2.449, 5.629], [6.469, 7.802, 3.024], [5.475, 8.344, 5.618], [2.509, 3.679, 1.598], [4.111, 3.567, 4.542], [8.956, 6.971, 8.582], [8.388, 10.034, 1.927]], "Ge": [[4.891, 10.885, 3.865], [6.391, 2.266, 3.474], [8.11, 8.915, 10.385], [7.31, 3.597, 6.237], [3.367, 8.216, 1.69], [8.109, 6.617, 5.731], [10.894, 10.639, 6.003], [10.508, 1.429, 2.53], [10.875, 9.943, 8.934], [2.13, 5.293, 4.168], [3.406, 7.265, 7.648], [8.646, 0.787, 9.567], [4.997, 8.29, 10.154], [4.225, 2.268, 10.376]], "O": [[1.734, 6.819, 7.721], [9.605, 7.303, 5.166], [1.844, 3.957, 8.13], [6.42, 9.281, 9.896], [3.747, 8.473, 8.951], [8.422, 4.882, 5.793], [6.529, 0.593, 4.169], [3.852, 0.418, 5.071], [7.049, 6.485, 1.781], [9.172, 10.746, 5.678], [6.585, 7.012, 4.818], [3.819, 8.053, 6.175], [6.658, 10.421, 1.527], [4.742, 7.259, 2.244], [10.301, 5.92, 8.154], [8.068, 8.784, 3.328], [8.845, 4.479, 0.452], [4.203, 2.081, 8.554], [11.074, 8.478, 2.305], [0.838, 4.642, 1.125], [9.463, 8.824, 9.127], [1.54, 6.463, 3.071], [7.972, 7.02, 10.137], [8.351, 2.148, 6.134], [4.298, 0.194, 2.272], [10.936, 3.192, 9.694], [9.827, 10.889, 2.628], [10.724, 3.528, 6.999], [6.348, 3.934, 7.615], [10.206, 2.527, 3.839], [2.133, 7.469, 0.681], [8.543, 10.67, 10.822], [3.779, 5.384, 4.722], [6.334, 3.506, 4.758], [2.258, 3.628, 3.472], [5.285, 9.166, 3.912], [0.204, 9.55, 7.29], [0.265, 1.184, 6.366], [1.732, 1.127, 8.864], [4.6, 3.993, 9.906], [5.934, 1.302, 6.634], [3.828, 3.013, 6.296], [8.111, 2.35, 9.995], [8.675, 8.479, 0.879], [3.721, 5.033, 1.467], [10.298, 0.548, 8.962], [6.314, 4.202, 0.807], [0.585, 9.903, 4.653], [4.294, 5.792, 7.839], [3.923, 0.295, 10.391], [4.741, 2.635, 3.071], [6.52, 9.668, 6.295], [1.205, 9.726, 9.855], [4.306, 9.175, 0.46], [10.47, 6.59, 11.039], [7.638, 2.262, 2.275], [0.94, 5.291, 5.453], [7.689, 7.201, 7.308], [7.787, 0.107, 8.196], [10.045, 2.116, 1.014], [5.755, 1.703, 0.177], [2.576, 9.345, 2.727], [2.82, 2.44, 0.335], [9.797, 6.321, 2.336], [5.156, 6.643, 10.568], [1.044, 0.734, 2.511], [3.483, 10.748, 7.587]], "Ta": [[7.434, 0.145, 6.367], [0.709, 5.252, 7.308], [0.543, 6.648, 1.384]], "Ti": [[2.691, 10.756, 9.182], [4.546, 3.999, 8.077], [0.894, 10.053, 2.912], [7.487, 2.954, 0.566], [8.674, 6.322, 0.78], [0.628, 2.471, 8.336], [5.195, 11.044, 0.762], [5.26, 5.69, 1.006], [4.153, 1.181, 6.786]]}}, "run_times": ["melt and quench on the learned potential PET-MAD-S 1.6 (with VASP's single points, to correct its pressure), 6 runs (99 to 102 atoms): 7,697 to 10,318 s each on 4 vCPUs (AMD EPYC).", "r²SCAN+rVV10 relaxation in VASP, 6 runs (99 to 102 atoms): 805 to 11,135 s each on 16 vCPUs (AMD EPYC, Intel Xeon).", "r²SCAN response to a field in VASP, 4 runs (99 to 102 atoms): 2,463 to 4,015 s each on 16 vCPUs (AMD EPYC).", "r²SCAN+rVV10 force constants in VASP, 4 runs (99 to 102 atoms): 1,608 to 2,394 s each on 16 vCPUs (AMD EPYC).", "r²SCAN+rVV10 elastic constants in VASP, 6 runs (99 to 102 atoms): 2,189 to 4,981 s each on 16 vCPUs (AMD EPYC).", "HSE06 levels in VASP, 4 runs (99 to 102 atoms): 371 to 542 s each on 16 vCPUs (AMD EPYC).", "r²SCAN optical spectrum in VASP, 4 runs (99 to 102 atoms): 677 to 1,607 s each on 16 vCPUs (AMD EPYC, Intel Xeon)."]}